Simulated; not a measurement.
{"formula": "Mg2Ag3Au4", "space_group": "C2/m", "property": "electric field gradients and quadrupole couplings", "method": {"name": "r²SCAN", "program": "dft", "known_error": "These runs use's own PAW data, which differ from the ground state's."}, "notes": ["The gradients are for atoms at rest. Vzz is the tensor's principal value of largest size. A coupling is the size of eQVzz/h, for the isotope's tabulated quadrupole moment Q (Stone, IAEA, INDC(NDS)-0833, 2021). A site's number counts its element's sites in the structure's order.", "Spin–orbit coupling is left out, which can move the gradients at and beside Au. In our tests it moved some heavy elements' by next to nothing, and Bi's in Bi₂Se₃ by over half."], "caution": "Some of these results are doubtful; see the notes after them.", "values": {"sites": {"Mg": {"Vzz_1e21_V_per_m2": 0.47, "asymmetry": 0.34, "isotope": "25Mg", "quadrupole_coupling_size_MHz": 2.27, "highest_NQR_line_MHz": 0.668}, "Ag1": {"Vzz_1e21_V_per_m2": -5.4, "asymmetry": 0.22}, "Ag2": {"Vzz_1e21_V_per_m2": -1.78, "asymmetry": 0.82}, "Au1": {"Vzz_1e21_V_per_m2": -6.16, "asymmetry": 0.87, "Vzz_axis": "at 83° to its shortest bond (to Mg)", "isotope": "197Au", "quadrupole_coupling_size_MHz": 81.5, "highest_NQR_line_MHz": 45.6}, "Au2": {"Vzz_1e21_V_per_m2": 8.73, "asymmetry": 0.18, "Vzz_axis": "at 46° to its shortest bond (to Mg)", "isotope": "197Au", "quadrupole_coupling_size_MHz": 115, "highest_NQR_line_MHz": 58.1}}}, "structure": {"cell": {"a": 9.053, "b": 4.103, "c": 8.749, "beta": 106.52}, "sites": [["Mg", "4i", 0.3298, 0, 0.7795], ["Ag", "2a", 0, 0, 0], ["Ag", "4i", 0.3355, 0, 0.4471], ["Au", "4i", 0.0045, 0, 0.3297], ["Au", "4i", 0.3335, 0, 0.1118]], "relaxed_in": "r²SCAN", "starting_structure": "a calculated one from the Alexandria database"}, "ground_state": {"method": "r²SCAN", "program": "dft", "energy_above_hull_meV_per_atom": 14, "magnetic_order": "none"}, "notes_on_the_results": {"notes": ["By Löwdin's projections in the DFT code, Au1's d orbitals hold 9.81 electrons, and dxy + dx²−y² − (dxz + dyz)/2 − dz² is +0.01, with z along the axis of Vzz; Au2's d orbitals hold 9.80 electrons, and dxy + dx²−y² − (dxz + dyz)/2 − dz² is −0.01, with z along the axis of Vzz. These counts move charge from anions to cations, so they compare only between sites with like neighbours, and to about 0.03 electron. A positive imbalance makes Vzz more positive, but uneven p orbitals, which aren't counted, often outweigh it.", "The gradient at Au1 and Au2 is less sure than the known error says. Those of linear gold(I) were 11 to 38% too small, and those of square-planar gold(III) up to 1.9 mm/s off, most of all where the measured one is near zero.", "At Mg, Ag1 and Ag2, a coarser mesh of k-points may change the gradient by up to a quarter, or by 0.04 × 10²¹ V/m² where it is small.", "Where the asymmetry is near 1, Vzz's sign and axis say little."]}, "run_times": {"this_property": ["r²SCAN single point with electric field gradients (9 atoms, 2,560 k-points): 74 s on 16 vCPUs (Intel Xeon).", "r²SCAN single point with electric field gradients on a coarser k-mesh as a check (9 atoms, 1,296 k-points): 2.9 min on 4 vCPUs (Intel Xeon).", "r²SCAN single point (9 atoms, 576 k-points): 15 s on 16 vCPUs (AMD EPYC).", "Together these used 35 vCPU-minutes."]}}